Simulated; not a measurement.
{"material": "amorphous Fe₅₄Co₃₄Ta₁₂", "nominal_atomic_percent": {"Co": 34.0, "Fe": 54.0, "Ta": 12.0}, "how_its_cells_were_made": "The learned potential PET-OMat-S 1.0 cooled 4 melts of about 100 atoms (starting temperature 1600 to 1900 K) at 15 to 140 K/ps, with its pressure corrected to DFT's, to 45% of their starting temperature, and then to 300 K in a few ps. VASP, in r²SCAN at one k-point, with collinear spin from a ferromagnetic start, then relaxed each glass's atoms and volume at 0 K. So fast a quench leaves more disorder than a real glass has, and the composition may really crystallise or unmix.", "cell": "Number 3 of 4. One cell's values scatter about the glass's.", "atoms_in_the_cell": {"Co": 34, "Fe": 54, "Ta": 12}, "structure": {"method": "A learned potential's quench, relaxed in r²SCAN by VASP.", "cubic_cell_side_angstrom": 10.723, "positions_angstrom": {"Co": [[3.59, 3.61, 4.35], [8.33, 3.58, 9.43], [1.51, 0.03, 2.68], [8.9, 6.6, 7.1], [6.06, 9.62, 8.07], [8.84, 10.57, 10.39], [2.79, 0.27, 6.67], [2.14, 7.11, 1.2], [5.05, 7.37, 5.89], [0.73, 4.71, 1.24], [1.53, 8.79, 7.53], [4.26, 5.95, 9.27], [5.86, 0.04, 3.29], [0.37, 0.55, 0.15], [4.38, 5.11, 6.66], [5.13, 9.79, 5.72], [0.99, 2.47, 7.49], [5.1, 0.08, 0.87], [4.25, 0.04, 9.48], [7.45, 0.18, 1.44], [4.41, 2.39, 0.09], [4.71, 3.94, 1.99], [7.01, 4.65, 7.7], [8.16, 9.92, 3.35], [1.32, 2.68, 10.51], [0.26, 2.19, 2.38], [9.15, 1.62, 6.26], [1.61, 0.4, 8.86], [1.16, 4.4, 3.74], [6.67, 7.05, 10.54], [7.41, 8.57, 6.54], [2.33, 9.28, 10.12], [7.46, 2.34, 7.53], [10.3, 0.63, 4.22]], "Fe": [[10.36, 8.95, 3.41], [2.14, 4.49, 8.42], [10.36, 2.94, 4.89], [8.35, 8.26, 8.91], [10.67, 4.41, 9.72], [7.92, 3.71, 4.96], [4.44, 1.33, 5.09], [6.46, 6.36, 1.99], [2.38, 3.01, 2.03], [8.32, 10.58, 7.93], [3.05, 2.17, 8.97], [8.89, 10.09, 5.51], [8.27, 1.74, 3.41], [10.62, 6.74, 0.01], [4.92, 3.71, 8.58], [3.06, 8.5, 5.63], [8.78, 5.37, 0.95], [8.2, 5.99, 3.45], [0.25, 6.5, 8.19], [4.24, 7.61, 3.3], [5.76, 3.32, 6.08], [2.64, 0.73, 0.59], [0.12, 0.23, 7.03], [4.53, 8.41, 10.22], [2.2, 7.0, 9.61], [7.2, 5.98, 5.76], [3.44, 9.35, 1.67], [6.75, 9.48, 10.24], [9.81, 5.31, 5.05], [9.78, 0.09, 1.92], [3.82, 8.9, 7.96], [0.72, 8.96, 1.22], [4.41, 6.49, 0.91], [3.01, 6.09, 4.86], [1.53, 4.52, 6.05], [1.1, 9.82, 5.15], [9.9, 1.65, 8.94], [5.91, 2.64, 3.8], [10.69, 6.54, 2.7], [6.9, 0.85, 5.4], [2.92, 5.43, 2.58], [6.27, 2.1, 1.55], [3.39, 10.17, 4.04], [1.94, 8.15, 3.35], [9.03, 7.67, 4.84], [5.91, 8.71, 1.69], [3.32, 2.94, 6.69], [3.09, 4.47, 0.01], [9.96, 8.64, 6.98], [8.55, 5.91, 9.34], [3.98, 1.4, 2.63], [7.27, 4.04, 2.42], [9.65, 4.09, 2.86], [2.77, 6.65, 7.25]], "Ta": [[5.16, 1.16, 7.5], [6.67, 8.16, 4.12], [9.62, 4.08, 7.3], [9.01, 2.51, 0.77], [8.67, 8.2, 1.35], [1.88, 1.78, 4.68], [6.14, 6.97, 8.12], [6.84, 1.43, 9.8], [0.75, 7.1, 5.47], [6.29, 4.45, 10.61], [5.48, 5.3, 4.09], [10.61, 9.2, 9.39]]}}, "density": {"method": "The volume that VASP's r²SCAN gave after the learned potential's quench.", "known_error": "Against 31 measured amorphous metals it was 3% high on average, and its root-mean-square error in a change was 9%.", "g_per_cm3": 9.68}}